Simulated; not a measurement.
{"fragment": "Ru(dmpd)2", "formula": "RuC14H22", "covered_by": "CO*, 12 in the cell, or 7.5 a nm²", "abbreviations": {"dmpd": "2,4-dimethylpentadienyl, C7H11"}, "face": "Ru(0001)", "about": "Part of a network of reactions for the thermal atomic layer deposition of Ru on itself. The slab was cut from the crystal at rev-vdW-DF2's lattice (a = 2.711, c = 4.276 Å), and is 6.4 Å thick, with its lowest 50% of atoms held. In rev-vdW-DF2's tests of this slab with Cl, CO and an adatom, a finer k-mesh than the energies' moved an energy of adsorption by up to 0.01 eV (0.5%), a wider cell (where the site was the same) by 0.01 eV (0.6%), and more held layers by 0.07 eV (3.3%), where the percentages are of those energies' mean size.", "method": "Plane-wave PAW DFT in our DFT code. rev-vdW-DF2 made the structures and vibrations, from starts that learned potentials proposed, and r²SCAN+rVV10, optB88-vdW and RPBE are single points on those structures. optB88-vdW is close kin to rev-vdW-DF2, so their agreement shows little. RPBE has no dispersion, so it binds large fragments too weakly, to the slab and to each other. A star marks what is adsorbed. Energies are electronic, with no zero-point energy unless they say so. PET-MAD ran with D3 dispersion. The slab is Ru100, with its lowest 50 atoms held, in a cell of 1.59 nm² by 30 Å, with a dipole correction. Its k-mesh is 2×2 shifted for structures and 3×3 shifted for energies, which are extrapolated from a Gaussian smearing of 0.2 eV. Each energy had a search for lower electronic states. rev-vdW-DF2's also tested for a magnet, and the other methods have spin only where it found one. In a bond or a structure the slab's atoms are marked (s) and the layer's (l), and z is from the slab's highest atom under the layer alone. Atoms count as bonded within 1.22 times the sum of their covalent radii plus 0.1 Å, and hollows of different stacking aren't told apart. Wavenumbers are with the slab held still, so by the reduced mass the stretch of a bond to one of its atoms is too low, by up to about half where that atom is much the lighter. The layer is held still too, so the stretch of a heavy atom's bond to one of its light atoms can be several times too low. The layer's copies are spectators, and whatever the equation names is added to them. Every structure has that same count, which stay whole on the slab but are arranged anew, and its energy is taken against the layer alone, as its own search arranged it, which needn't be the lowest way. What is added can squeeze the spectators into the rest of a small cell, which can cost more than on a wide face at this coverage. Only a metal atom that is added, bare or in a complex, may bond to spectators, and not if one of its ligands is their like. Any other bond to one counts as another species, and so as another step. Whether such a layer would form, or last at a process's temperature, isn't tested here.", "the_layer_alone_in_rev-vdW-DF2": {"copies_by_their_bonds": {"C to 1 Ru": 9, "C to 3 Ru": 3}}, "known_errors": ["Against 9 binding energies of H, O and small molecules on Ru, Rh and Ir, derived from measurements, the mean absolute error was 0.33 eV (29% of the mean size) in rev-vdW-DF2, 0.49 (43%) in r²SCAN+rVV10, 0.33 (29%) in optB88-vdW and 0.29 (25%) in RPBE. In rev-vdW-DF2, all of them were too strong. RPBE's error is mostly that of NH₃ and two alkanes, which it binds too weakly or not at all. In rev-vdW-DF2, 7 differences between them of over 0.2 eV (0.61 on average) were 25% off, and 100% had the right sign. So rev-vdW-DF2 missed our pass mark (0.2 eV and 25%, with differences under 50% off and 85% right in sign). Trends between faces are barely tested. No measured case had a halogen, a precursor or a large ligand, or was on Mo or a compound.", "In all 26 whole reactions that were checked against tabulated enthalpies (of metal halides, carbonyls and RuO₄), all four methods put the way from the gaseous precursor to the film too far uphill, by a mean 1.6 to 1.9 eV a molecule (47% to 57% of the mean size). Their spread doesn't show this error, and how it's shared among the steps is unknown.", "That check is of clean faces. Among spectators only two values were checked, water's binding among O on Ru and CO's barrier to burning among O on Rh (with 0.44 of a layer, against the measured 0.5), and the mean absolute error was 0.18 eV (20% of the mean size) in rev-vdW-DF2, 0.33 (37%) in r²SCAN+rVV10, 0.18 (21%) in optB88-vdW and 0.27 (30%) in RPBE. These are too few for a pass.", "A lower arrangement may exist. A fragment that is no step's reactant has seldom had such a start.", "Of 161 random states and tops on covered faces, a search twice as long from another seed found one lower by over 0.1 eV for 29 (18%), by 1.12 eV at most, and only a higher one for 25. It found one for 1 of the 2 that had none.", "In 14 random cases with no spin in the narrower cells, VASP's r²SCAN+rVV10 gave the saddles' heights over their two ends within 0.008 eV of this program's on average (1.0% of their mean size), and 0.04 eV at worst."], "search": "The learned potential PET-MAD relaxed 56 starts, and then 32 changes to the lowest. The starts brought the free molecule down onto the layer or into a hole in it, or took its poses from the clean face, so a lower form may lie behind a barrier. One more had DFT's state on the clean face, held while the spectators settled. Another learned potential relaxed the lowest again. DFT relaxed 7 of the proposed structures. The given state is from one that was taken from the path of a step.", "reaction": "Ru(dmpd)2(g) → Ru(dmpd)2*", "its_energy_eV": {"covered": {"rev-vdW-DF2": -1.68, "r²SCAN+rVV10": -1.97, "optB88-vdW": -1.41, "RPBE": 2.7, "range": "4.67 eV, 241% of their mean size (0.56 eV without RPBE)", "signs": "differ, but only by RPBE's"}, "clean": {"rev-vdW-DF2": -1.45, "r²SCAN+rVV10": -1.95, "optB88-vdW": -1.42, "RPBE": 0.96}}, "rise_from_the_clean_face_eV": {"rev-vdW-DF2": -0.22, "r²SCAN+rVV10": -0.02, "optB88-vdW": 0.01, "RPBE": 1.75, "range": "1.97 eV, 394% of their mean size (0.23 eV without RPBE)", "signs": "differ, but only by RPBE's"}, "in_rev-vdW-DF2": {"bonded": "C to 1 Ru (×2)", "bonded_on_the_clean_face": "C to 1 Ru (×2); C to 3 Ru", "bonds_to_the_slab_Å": {"C20–Ru(s)": [2.41], "C31–Ru(s)": [2.23]}, "own_bonds_Å": {"Ru1–C2": 2.17, "Ru1–C5": 2.19, "C2–C5": 1.43, "C5–C6": 1.51, "Ru1–C10": 2.21, "C5–C10": 1.44, "Ru1–C12": 2.2, "C10–C12": 1.43, "Ru1–C13": 2.15, "C12–C13": 1.44, "C12–C16": 1.5, "Ru1–C20": 2.27, "Ru1–C23": 2.22, "C20–C23": 1.43, "C23–C24": 1.5, "Ru1–C28": 2.27, "C23–C28": 1.44, "Ru1–C30": 2.25, "C28–C30": 1.45, "Ru1–C31": 2.44, "C30–C31": 1.45, "C30–C34": 1.5}, "bader_charge_e": 0.61, "bader_charges_e": {"Ru1": 0.74, "C2": -0.1, "C5": -0.07, "C6": 0.03, "C10": -0.1, "C12": -0.05, "C13": -0.11, "C16": 0.02, "C20": -0.27, "C23": -0.07, "C24": 0.02, "C28": -0.17, "C30": -0.1, "C31": -0.23, "C34": 0.01}, "work_function_eV": {"the_layer_alone": 6.45, "with_it": 5.03}, "wavenumbers_cm-1": "44 47 50 68 81 96 104 136 146 156 163 174 181 202 211 222 236 240 265 270 302 342 349 376 378 402 410 414 432 433 448 458 511 523 541 549 580 594 645 775 823 829 848 852 855 879 893 929 938 942 952 967 971 974 978 982 983 1002 1010 1015 1019 1047 1060 1175 1183 1246 1271 1295 1300 1342 1345 1352 1359 1361 1366 1369 1376 1394 1417 1419 1423 1430 1438 1441 1445 1447 1448 1477 1485 2630 2690 2789 2878 2939 2945 2986 2993 3008 3015 3018 3033 3048 3051 3057 3058 3062 3068 3094 3095 3103 3130", "to_the_nearest_spectators_Å": ["H29–O(l) 2.19", "H32–O(l) 2.19", "H33–O(l) 2.35"], "structure_Å": "Ru1 0.00 0.00 3.97; C2 1.31 -0.10 5.70; H3 1.06 0.70 6.40; H4 2.38 -0.20 5.52; C5 0.56 -1.31 5.62; C6 1.24 -2.65 5.52; H7 2.29 -2.55 5.21; H8 1.25 -3.12 6.51; H9 0.73 -3.34 4.83; C10 -0.88 -1.30 5.52; H11 -1.34 -2.27 5.31; C12 -1.72 -0.17 5.33; C13 -1.15 1.15 5.37; H14 -0.56 1.48 6.23; H15 -1.78 1.94 4.96; C16 -3.15 -0.39 4.94; H17 -3.31 -1.35 4.42; H18 -3.77 -0.40 5.86; H19 -3.54 0.42 4.31; C20 -1.08 1.10 2.31; H21 -1.25 0.10 1.88; H22 -1.98 1.66 2.59; C23 0.19 1.71 2.56; C24 0.24 3.17 2.91; H25 -0.73 3.55 3.26; H26 0.49 3.78 2.01; H27 1.03 3.40 3.64; C28 1.45 1.01 2.55; H29 2.28 1.60 2.93; C30 1.68 -0.41 2.53; C31 0.74 -1.44 2.14; H32 -0.35 -1.34 2.36; H33 1.07 -2.44 2.47; C34 3.07 -0.87 2.85; H35 3.68 -0.96 1.91; H36 3.09 -1.87 3.30; H37 3.64 -0.15 3.45; Ru(s) -0.88 1.05 -0.09; Ru(s) 0.53 -1.32 -0.07; O(l) 4.33 2.33 2.68; O(l) -2.10 -2.65 2.54; O(l) 0.21 -4.61 2.71"}, "run_times": ["a search for a fragment's layers with the learned potential PET-MAD (162 atoms): 6,387 s on 16 vCPUs (Intel Xeon).", "anneals by molecular dynamics, and relaxations with a learned potential, and not DFT (124 atoms): 108 s on one shared H100.", "relaxations with a learned potential, and not DFT, 2 runs (124 to 161 atoms): 2 to 3 s each on one shared H100.", "rev-vdW-DF2 relaxation of a slab in our DFT code, 11 runs (124 to 161 atoms): 232 to 6,024 s each on 16 vCPUs (AMD EPYC, Intel Xeon).", "rev-vdW-DF2 single point on a slab in our DFT code, with a search for lower electronic states, 2 runs (124 atoms): 280 to 3,045 s each on 16 vCPUs (Intel Xeon).", "a search for a fragment's poses with the learned potential PET-MAD (137 atoms): 585 s on 16 vCPUs (AMD EPYC).", "a search for a fragment's poses among spectators with the learned potential PET-MAD (161 atoms): 596 s on 16 vCPUs (Intel Xeon).", "a search for spectators' places around a held fragment with the learned potential PET-MAD (161 atoms): 312 s on 16 vCPUs (Intel Xeon).", "a run of our DFT code that needed more memory, 2 runs (124 to 161 atoms): 247 to 525 s each on 16 vCPUs (AMD EPYC, Intel Xeon).", "rev-vdW-DF2 single point on a slab in our DFT code, with a search for lower electronic states, 2 runs (124 to 161 atoms): 513 to 807 s each on 32 vCPUs (AMD EPYC, Intel Xeon).", "r²SCAN+rVV10 single point on a slab in our DFT code, with a search for lower electronic states, 2 runs (124 to 161 atoms): 465 to 1,826 s each on 16 vCPUs (AMD EPYC, Intel Xeon).", "optB88-vdW single point on a slab in our DFT code, with a search for lower electronic states, 2 runs (124 to 161 atoms): 176 to 284 s each on 16 vCPUs (Intel Xeon).", "RPBE single point on a slab in our DFT code, with a search for lower electronic states, 2 runs (124 to 161 atoms): 110 to 323 s each on 16 vCPUs (AMD EPYC, Intel Xeon).", "rev-vdW-DF2 force constants of an adsorbate by finite differences in our DFT code, 7 runs (161 atoms): 2,561 to 3,514 s each on 16 vCPUs (Intel Xeon)."]}